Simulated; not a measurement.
{"formula": "Ni6ZnGe", "space_group": "P-6m2", "property": "magnetic ground state among collinear orders", "method": {"name": "r²SCAN", "program": "dft", "known_error": "On metals of V to Ni other than oxides and halides in our tests, it told rightly whether a magnet has a net moment or is an antiferromagnet in 82 of 96, made strong magnets' net moments 14% too large on average, and gave moments to 13 of 22 that have no magnetic order. Its competing phases and elements may have used any of our builds. Put on one zero, their energies agreed within 0.13 meV per atom in nine of ten, but about one magnetic run in fifty ended in another state."}, "notes": ["The moments are spins alone, and a site's is that within a sphere whose radius is about 0.4 of its atom's shortest bond.", "A label such as Ni1 counts that element's sites, in the structure's order.", "Plain r²SCAN's moments in the antiferromagnetic metals that we tested were about right where the measured ones are large, but 1 to 2 μB too high where those are about 2 μB or less. Plain r²SCAN also gives moments, small or large, to many metals that have no magnetic order."], "caution": "Some of these results are doubtful; see the notes after them.", "structure": {"cell": {"a": 5.026, "c": 4.034}, "sites": [["Ni", "3j", 0.5023, 0.4977, 0], ["Ni", "3k", 0.8315, 0.1685, 0.5], ["Zn", "1a", 0, 0, 0], ["Ge", "1d", "1/3", "2/3", 0.5]], "relaxed_in": "r²SCAN", "starting_structure": "a calculated one from the Alexandria database"}, "values": {"magnetic_order": "antiferromagnetic", "kind_of_order_is_decided_in_this_method": false, "net_moment_μB_per_formula_unit": 0.0, "site_moments_μB": {"Ni1": [0.41, -0.41, 0.37, -0.37], "Ni2": [0.41, -0.41, 0.33, -0.33]}, "list_of_orders": [{"order": "parallel spins", "energy_meV_per_magnetic_atom": 0}, {"order": "the ground state's order (spins opposed in none of the Ni2–Ni2 pairs at 2.47 Å, 2/3 of the Ni1–Ni1 pairs at 2.54 Å and none of the Ni2–Ni2 pairs at 4.05 Å)", "energy_meV_per_magnetic_atom": 0.9}, {"order": "spins opposed in none of the Ni2–Ni2 pairs at 2.47 Å and all at 4.05 Å (0.3 μB on only half of the Ni)", "energy_meV_per_magnetic_atom": 11.9}]}, "ground_state": {"method": "r²SCAN", "program": "dft", "energy_above_hull_meV_per_atom": 22}, "notes_on_the_results": {"notes": ["By their coarse meshes of k-points, the list's energies can be several meV off.", "The magnetic order is undecided, since the lowest states are too close to rank with confidence. One of them has a net moment of 1.8 μB per formula unit, and the values are for another. Spins are parallel out to 2.48 Å, and opposed in 2/3 of the Ni2–Ni2 pairs at 2.54 Å and in 2/3 of the Ni1–Ni1 pairs at 2.55 Å. DFT often gives a metal weak moments that the real one lacks, so this one's may not be real.", "This is the lowest state found from 14 collinear starts. The list's distances and energies, per Ni, are from rougher runs with fewer k-points, on the structure relaxed from parallel spins. With the two compared states relaxed and with the full k-points, this state lies 1.0 meV per Ni below parallel spins. The list leaves out further states, from +14.4 up.", "In its magnetic order, a distortion strains the crystal by up to 0.3%, which is averaged out in the structure that is given."]}}